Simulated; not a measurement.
{"formula": "C6H4Cl2CuN2", "space_group": "P2_1/c", "property": "effective masses", "method": {"name": "r²SCAN+rVV10 without spin–orbit coupling or phonons, as the bare bands' conductivity masses, averaged over each edge's carriers at 300 K", "program": "The DFT code and BoltzTraP2 26.3.1"}, "notes": ["A carrier's mass is the harmonic mean over directions.", "The distance to the next band is the least at one k-point, among the states within 0.1 eV of the edge.", "The moments are held in their order, which a real crystal may have lost at 300 K. Another order, even of nearly the same energy, can halve or double a heavy mass.", "Values are capped at 50 mₑ. A heavier mass is only rough, and the interpolation's noise can make it far too light.", "The remaining notes are on the crystal's structure and ground state.", "r²SCAN binds monovalent Cu in halides too weakly against divalent Cu and the metal, by 0.3 to 0.5 eV for each Cu atom in our tests against measurement. So it makes the real CuCl, CuBr and CuI unstable, and halides with less Cu too stable.", "Without a U, the gap in r²SCAN+rVV10 of a compound with moments on an open d shell can be several times too narrow.", "r²SCAN+rVV10 can choose the wrong magnetic order, or give one to a crystal that really has none."], "caution": "Some of these results are doubtful; see the notes after them.", "values": {"electron_mass_mₑ": "over 50", "electron_masses_by_direction_mₑ": {"at 25° from [101]": "over 50", "along b": "over 50", "at 31° from a": "over 50"}, "electron_density_of_states_mass_mₑ": 18, "effective_density_of_conduction_states_at_300_K_per_cm3": 1.9e+21, "distance_to_the_next_conduction_band_of_its_spin_eV": 0.0, "hole_mass_mₑ": 4.0, "hole_masses_by_direction_mₑ": {"along a": 1.4, "normal to the ab plane": "over 50", "along b": "over 50"}, "hole_density_of_states_mass_mₑ": 6.4, "effective_density_of_valence_states_at_300_K_per_cm3": 4.1e+20, "distance_to_the_next_valence_band_of_its_spin_eV": 0.0}, "structure": {"cell": {"a": 3.703, "b": 13.764, "c": 15.523, "beta": 97.34}, "sites": [["Cu", "4e", 0.1583, 0.1161, 0.4959], ["C", "4e", 0.0341, 0.5233, 0.626], ["C", "4e", 0.0514, 0.1211, 0.8546], ["C", "4e", 0.0654, 0.192, 0.9195], ["C", "4e", 0.1139, 0.1475, 0.7708], ["C", "4e", 0.1835, 0.2559, 0.2545], ["C", "4e", 0.1834, 0.1892, 0.3211], ["N", "4e", 0.1111, 0.0561, 0.112], ["N", "4e", 0.1272, 0.2151, 0.4018], ["H", "4e", 0.0266, 0.1739, 0.9856], ["H", "4e", 0.1045, 0.0938, 0.7195], ["H", "4e", 0.2324, 0.2317, 0.1907], ["H", "4e", 0.2288, 0.1127, 0.3108], ["Cl", "4e", 0.2348, 0.5139, 0.0906], ["Cl", "4e", 0.3653, 0.6952, 0.93]], "relaxed_in": "r²SCAN+rVV10", "starting_structure": "a measured one from the Crystallography Open Database"}, "ground_state": {"method": "r²SCAN+rVV10", "program": "dft", "energy_above_hull_meV_per_atom": 283, "magnetic_order": "antiferromagnetic"}, "notes_on_the_results": {"notes": ["Electrons: 270 mₑ at 25° from [101], 350 along b and 1600 at 31° from a, with a harmonic mean of 420. Their density-of-states mass, with all bands and valleys, is 18.1 mₑ. At the edge's own wavevector, the next band of its spin lies 0.02 eV higher. Among the states within 0.1 eV of the edge, that vertical distance falls to zero.", "Holes: 1.38 mₑ along a, 68 normal to the ab plane and 100 along b, with a harmonic mean of 4.01. Their density-of-states mass, with all bands and valleys, is 6.40 mₑ. At the edge's own wavevector, the next band of its spin lies 0.01 eV lower. Among the states within 0.1 eV of the edge, that vertical distance falls to zero.", "The gap of these bands, 1.23 eV, is well under HSE06's, 3.10, but HSE06 can overstate the gaps of such compounds, so either may be the nearer.", "The magnetic cell is twice as large as the crystal's primitive cell. That folds the bands, so the next band can be the same one, brought from another wavevector."], "on_the_method": {"known_error": "We have no test on magnets or on bands as narrow as its electrons' and holes', whose masses depend strongly on the functional, and whose real carriers often hop as small polarons."}}, "run_times": {"this_property": ["r²SCAN+rVV10 single point with band energies, 8 runs (120 atoms, 36 k-points, spin-polarised): from 2.3 min (bands at 16 k-points) to 9.5 min (bands at 160 k-points) on 16 vCPUs (AMD EPYC), summing to 56 min.", "BoltzTraP2, band interpolation and Boltzmann transport (120 atoms, 28 bands, 348 irreducible k-points): 4 s on 4 vCPUs (Intel Xeon).", "Together these used 15 vCPU-hours."]}}